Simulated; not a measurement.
{"formula": "Rb6CaI8", "space_group": "R-3", "property": "band gap", "method": {"name": "HSE06, without phonons or spin–orbit coupling, but for the values that name the coupling", "program": "dft"}, "notes": ["HSE06's band edges were sought on its k-mesh, at points where the ground state's bands lie at or near their edges, and where its own levels pointed to a narrower gap. So a place that symmetry doesn't fix is usually taken from those bands, and is only rough.", "The change that spin–orbit coupling makes to the gap is from HSE06 made self-consistent with it.", "Coordinates of k are in the reciprocal axes of the conventional cell."], "structure": {"cell": {"a": 10.614, "c": 21.148}, "sites": [["Rb", "18f", 0.0157, 0.4044, 0.9207], ["Ca", "3a", 0, 0, 0], ["I", "6c", 0, 0, 0.3425], ["I", "18f", 0.008, 0.2475, 0.0849]], "relaxed_in": "r²SCAN+rVV10", "starting_structure": "a calculated one from the Alexandria database"}, "values": {"band_gap_eV": 4.74, "gap_type": "indirect, but nearly direct", "valence_top_at": "near k = (0.33, −0.25, 0.33)", "conduction_bottom_at": "Γ", "least_direct_gap_eV": 4.76, "least_direct_gap_at": "Γ", "band_gap_with_spin_orbit_eV": 4.42, "gap_type_with_spin_orbit": "direct, or nearly so", "least_direct_gap_with_spin_orbit_eV": 4.42}, "ground_state": {"method": "r²SCAN+rVV10", "program": "dft", "energy_above_hull_meV_per_atom": 24, "band_gap_eV": 4.23, "band_gap_with_spin_orbit_eV": 3.94, "magnetic_order": "none"}, "notes_on_the_results": {"notes": ["At their nearest, the two edges' k-points lie 0.23 Å⁻¹ apart."], "on_the_method": {"known_error": "In our tests on ten ionic halides to which it gave 4 to 6 eV, HSE06 was 1.1 to 2.6 eV narrower than the measured band gap."}}, "run_times": {"this_property": ["HSE06 single point with band energies, 2 runs (15 atoms, 9 k-points): 12 s (bands at 1 k-point) and 21 s (bands at 4 k-points) on 16 vCPUs (AMD EPYC).", "HSE06+SOC single point with band energies (15 atoms, 9 k-points, bands at 1 k-point): 69 s on 32 vCPUs (Intel Xeon).", "Together these used 46 vCPU-minutes."]}}